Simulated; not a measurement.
{"formula": "ZrNiSn", "space_group": "F-43m", "property": "relaxed structure and ground state", "method": {"name": "optB86b-vdW", "program": "VASP 6.6.1", "in_general": "The crystal is relaxed with density functional theory in VASP, a plane-wave PAW code, using optB86b-vdW, a nonlocal van der Waals functional, with spin. DFT starts from a learned potential's guess (PET-MAD or PET-OMat) where that lies near the starting structure, and from the starting structure too where the guess goes far. A few collinear magnetic orders are tried wherever a moment survives, and the relaxation keeps the starting symmetry unless such an order lowers it. All this is at 0 K, for perfectly ordered crystals, without zero-point energy, spin–orbit coupling or a Hubbard U. VASP gives the energies, forces and stresses, and our own optimiser moves the atoms and the cell, with the stress corrected for the finite cutoff."}, "structure": {"cell": {"a": 6.105}, "sites": [["Zr", "4a", 0, 0, 0], ["Ni", "4c", 0.25, 0.25, 0.25], ["Sn", "4b", 0.5, 0.5, 0.5]], "relaxed_in": "optB86b-vdW", "starting_structure": "a calculated one from the Materials Project", "before_relaxation": {"space_group": "F-43m", "cell": {"a": 6.115}, "sites": [["Zr", "4a", 0, 0, 0], ["Ni", "4c", 0.25, 0.25, 0.25], ["Sn", "4b", 0.5, 0.5, 0.5]]}}, "values": {"volume_Å3_per_atom": 18.96, "density_g_per_cm3": 7.84, "formation_energy_eV_per_atom": -0.721, "band_gap_eV": 0.5, "least_direct_gap_eV": 0.89, "magnetic_order": "none"}, "notes_on_the_results": {"notes": ["Relaxed ZrNiSn: space group F-43m, 3 atoms in the primitive cell, 18.96 Å³ per atom, 7.84 g/cm³", "Neighbours: Zr has 4 Ni at 2.64 Å and 6 Sn at 3.05 Å. Ni has 4 Sn at 2.64 Å and 4 Zr at 2.64 Å. Sn has 4 Ni at 2.64 Å and 6 Zr at 3.05 Å.", "Formation energy: −0.721 eV per atom, from hcp Zr (space group P6_3/mmc), ferromagnetic fcc Ni (space group Fm-3m) and white Sn (space group I4_1/amd; optB86b-vdW puts this form 23 meV per atom lower than grey Sn).", "Magnetism: no moments survive from a start with parallel spins.", "Band gap (optB86b-vdW): 0.50 eV, indirect, from Γ to X. The least direct gap is 0.89 eV, at X."]}, "run_times": {"this_calculation": ["VASP, optB86b-vdW single point, 3 runs (3 atoms): from 22 s (7×7×7 k-mesh) to 24 s (8×8×8 k-mesh) on 16 vCPUs, summing to 70 s.", "The learned potential PET-OMat, finite-difference Hessian to precondition DFT's relaxation (3 atoms): 8 s on 4 vCPUs (Intel Xeon).", "VASP, optB86b-vdW relaxation (3 atoms, 6×6×6 k-mesh, 3 steps): 52 s on 16 vCPUs (Intel Xeon).", "VASP, optB86b-vdW single point with band energies (3 atoms, 7×7×7 k-mesh, bands at 90 k-points): 28 s on 16 vCPUs (AMD EPYC).", "Together these used 41 vCPU-minutes."]}}